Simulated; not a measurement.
{"material": "amorphous SiO₂/largely crystalline HfO₂ with an oxide layer of 75% Sc and 25% C", "family": "dipole layers between amorphous silica and largely crystalline hafnia", "design": {"dopant": "Sc", "codopant": "C", "share": 25}, "added_cations_1e14_per_cm2": {"C": 1.81, "Sc": 5.44}, "method": "Learned potentials made this structure. NEP89 quenched the two films, and PET-MAD relaxed them, and then, with every mass set to 25 u, melted the middle of the stack at 5000 K, held it at 3200 K for 4.5 ps, cooled it to 1400 K in 9 ps and then to 100 K, and relaxed it. r²SCAN at 500 eV (PAW, Γ point, dipole correction) then relaxed it for up to 12 steps, towards 0.12 eV/Å. Atoms tagged 0 stayed where the potentials put them, and those tagged 2 moved as one body. The undoped stacks' and crystalline oxides' values were calculated beforehand in the DFT code, with the same PAW files. A threshold shift is the vacuum step of a blank, which is the same stack with a layer of HfO₂, less this stack's. In trials with C alone, no chain of bonds joined the silica to the hafnia in 12 of 16 cells. The shift of such a cell is that of two separate faces with the oxide between them, and not of a bonded gate stack. About half of the carbon was free CO₂.", "check_against_measurements": "This method missed its check: for six elements, differences between mean shifts were 0.32 V off, where 0.25 was allowed and predicting no change gives 0.44. That supports a large change's direction, and not its size. The other quantities are unchecked. No measured shift was compared for C. Measured with Sc alone, in other stacks: −0.05 V for a whole film of its oxide, with fixed charge taken out (Adachi et al., ECS Transactions 11(4), 157, 2007).", "limits": "There is no silicon channel, gate metal or fixed charge, and the layer was put at the interface by hand. The potentials have no explicit long-range electrostatics. PET-MAD's energies favour large dipoles more than r²SCAN's do, so it probably exaggerates differences between layers. The slab's free faces can set its gap. The melt's height is fixed by an assumed volume for each oxide, which the added thickness mostly repeats.", "note": "This is one small glass. Its step scatters from glass to glass by 0.6 to 1.2 V, depending on the layer, so only the mean of many is a prediction. A state's shares are as the DFT code divides it among the atoms, and another division would give other shares.", "zero_of_the_shifts": "The blank only adds HfO₂ to HfO₂, which should shift nothing, yet its vacuum step lies 0.26 ± 0.05 V from that of the stack with no layer, for an unknown cause. So the zero of these shifts is unsure by about that much, and those from the blank were mostly more negative than the measured ones. This layer's mean shift is negative from the blank and positive from the stack with no layer, so the calculation doesn't show which way it moves a threshold.", "threshold_shift_of_all_cells_V": {"mean": -0.112, "standard_error": 0.085, "cells": 128, "mean_from_the_stack_with_no_layer": 0.152}, "r2SCAN": {"vacuum_step_hafnia_less_silica_eV": -1.685, "slab_gap_eV": 3.56, "highest_filled_state_shares": {"O": 0.95, "Si": 0.02, "Hf": 0.0, "Sc": 0.03, "C": 0.0}, "lowest_empty_state_shares": {"O": 0.4, "Si": 0.0, "Hf": 0.59, "Sc": 0.01, "C": 0.0}, "threshold_shift_V": 0.951, "largest_force_left_eV_per_angstrom": 0.111, "dopants": {"C": {"effective_coordination_number": 2.45, "oxygen_bond_angstrom": 1.217, "share_of_its_oxygens_on_Si": 0.0, "share_of_its_oxygens_on_Hf": 0.4}, "Sc": {"effective_coordination_number": 4.78, "oxygen_bond_angstrom": 2.059, "share_of_its_oxygens_on_Si": 0.46, "share_of_its_oxygens_on_Hf": 0.5}}, "Si_O_Si_bridges": 42, "oxygens_on_one_Si": 12, "O_O_bonds": 0}, "structure_from_the_learned_potentials": {"cell_angstrom": [10.5, 10.5, 29.0], "elements": "O O Si O O O O O O O Si O O O Si Si O O Si Si O O Si Si O O Si O Si Si O Si Si Si Si Si O Si Si O Si O Si O O O O O Si O O O O O O Si O O O O O O O Si O O Si O O O O O O Hf Hf Hf O O O Hf O O O O O Hf O O O Hf Hf Hf O O O Hf O O O O O Hf O O O O O O O Hf O O O O Hf O Hf O O Hf Hf O O O Hf O O O O O Hf O Hf Hf Hf Hf O Hf O O O Hf O Hf O O O Sc Sc C O O Sc O O Sc O Sc O O Sc C O O O", "tags": "101000101101001011110110100000111000111111111010111100001000001000010111221122212111221111121222212112122121221211111212211122222221111211122221111111111111111111111", "positions_angstrom": [[8.33, 8.65, 9.98], [10.096, 2.97, 6.004], [10.412, 1.393, 12.053], [10.276, 7.886, 8.128], [8.275, 9.634, 7.484], [0.673, 5.413, 7.246], [8.249, 6.101, 10.355], [6.567, 9.819, 5.339], [1.209, 6.322, 9.673], [0.114, 2.687, 12.92], [7.968, 6.648, 6.353], [5.358, 5.19, 13.258], [10.433, 0.871, 7.549], [6.603, 4.826, 8.345], [5.532, 6.192, 12.02], [10.237, 1.318, 5.994], [5.966, 9.33, 15.856], [0.045, 4.284, 10.694], [2.996, 2.687, 9.467], [1.468, 5.036, 10.63], [8.426, 7.992, 5.498], [1.515, 10.277, 9.788], [4.232, 4.852, 14.464], [3.906, 7.888, 7.903], [1.978, 8.103, 11.58], [9.047, 0.356, 5.37], [1.273, 0.52, 8.38], [5.052, 3.951, 6.524], [8.095, 9.594, 5.871], [8.754, 8.41, 8.436], [1.365, 0.524, 12.273], [3.44, 8.295, 10.991], [2.456, 0.324, 11.062], [2.573, 0.771, 5.84], [4.541, 2.48, 6.975], [5.128, 10.182, 6.004], [3.742, 9.884, 11.304], [8.965, 9.41, 13.268], [8.112, 7.512, 11.159], [6.713, 7.337, 11.974], [7.146, 4.949, 9.88], [4.216, 7.157, 11.906], [9.615, 2.285, 16.432], [2.663, 4.204, 9.858], [1.862, 5.256, 12.163], [2.347, 10.496, 7.276], [3.124, 1.776, 10.8], [4.578, 6.407, 7.754], [9.521, 3.296, 9.983], [9.817, 9.199, 14.636], [5.805, 5.234, 10.738], [7.935, 3.579, 10.307], [7.896, 7.128, 7.922], [5.435, 1.147, 6.686], [3.135, 2.264, 6.178], [9.962, 4.317, 6.967], [3.459, 6.244, 14.624], [4.354, 2.448, 8.581], [2.32, 7.533, 7.665], [6.473, 6.124, 5.996], [8.878, 5.3, 6.243], [1.109, 0.936, 5.159], [4.018, 8.238, 9.472], [0.96, 6.769, 8.14], [9.624, 3.639, 8.413], [4.681, 8.892, 6.89], [5.628, 5.337, 7.147], [1.73, 2.083, 8.673], [3.78, 10.468, 5.08], [9.102, 8.083, 12.323], [10.024, 2.394, 18.104], [9.934, 1.798, 10.52], [5.764, 5.71, 21.909], [7.019, 2.208, 23.49], [6.142, 3.038, 16.687], [5.784, 2.011, 19.836], [8.487, 5.712, 22.096], [5.764, 2.209, 21.908], [5.727, 0.459, 23.865], [2.987, 7.262, 18.091], [5.725, 7.465, 23.865], [1.653, 4.064, 19.592], [4.095, 5.706, 18.389], [6.788, 4.825, 18.358], [0.472, 3.961, 23.857], [9.603, 7.46, 22.383], [0.31, 2.764, 15.539], [10.122, 9.274, 18.357], [7.104, 0.338, 20.126], [0.664, 2.384, 19.834], [3.344, 0.564, 18.112], [7.021, 9.207, 23.49], [8.354, 3.404, 16.484], [3.239, 2.211, 22.104], [5.767, 9.206, 21.907], [9.601, 3.96, 22.382], [0.473, 0.46, 23.858], [7.043, 7.343, 19.543], [8.489, 9.21, 22.096], [7.388, 2.305, 18.624], [4.424, 7.984, 16.676], [4.351, 7.463, 22.395], [2.506, 0.577, 16.41], [8.168, 7.459, 23.913], [2.913, 3.961, 23.917], [4.612, 7.613, 20.21], [5.725, 3.963, 23.865], [1.82, 7.27, 19.814], [8.166, 3.96, 23.909], [1.764, 9.209, 23.49], [9.849, 7.525, 20.28], [0.471, 7.46, 23.858], [4.546, 0.4, 20.162], [9.628, 5.757, 18.366], [5.527, 5.75, 19.681], [0.552, 5.979, 14.365], [8.569, 4.046, 18.46], [0.515, 5.704, 21.901], [5.065, 9.73, 17.867], [1.765, 5.708, 23.489], [7.02, 5.71, 23.49], [1.873, 0.878, 19.462], [4.96, 3.87, 20.319], [6.655, 0.826, 9.906], [9.602, 0.461, 22.384], [3.236, 9.213, 22.104], [2.912, 0.461, 23.92], [3.237, 5.712, 22.103], [0.511, 2.208, 21.902], [8.168, 0.459, 23.912], [4.353, 0.461, 22.396], [9.954, 0.535, 20.276], [8.776, 7.694, 18.51], [0.949, 9.302, 19.782], [6.028, 9.168, 19.754], [4.353, 3.963, 22.393], [2.59, 9.218, 18.552], [0.305, 7.452, 15.573], [5.18, 4.382, 15.718], [0.514, 9.206, 21.902], [8.485, 2.21, 22.096], [1.766, 2.21, 23.489], [2.911, 7.461, 23.918], [0.59, 5.723, 19.824], [8.957, 0.789, 16.498], [3.904, 10.441, 13.97], [1.35, 6.834, 17.14], [1.162, 3.973, 14.007], [8.616, 0.509, 18.728], [5.148, 8.989, 16.761], [6.216, 1.236, 12.141], [7.489, 9.641, 13.918], [8.15, 9.479, 15.951], [9.604, 3.915, 20.265], [7.578, 9.357, 18.085], [2.143, 10.44, 14.572], [9.321, 0.279, 12.493], [2.232, 6.95, 13.258], [4.794, 2.11, 18.005], [8.899, 7.636, 16.467], [5.743, 0.254, 14.143], [6.433, 1.028, 11.011], [3.114, 3.697, 14.194], [1.767, 8.482, 14.667], [6.202, 1.657, 15.392]]}, "structure_after_r2SCAN": {"cell_angstrom": [10.5, 10.5, 29.0], "elements": "O O Si O O O O O O O Si O O O Si Si O O Si Si O O Si Si O O Si O Si Si O Si Si Si Si Si O Si Si O Si O Si O O O O O Si O O O O O O Si O O O O O O O Si O O Si O O O O O O Hf Hf Hf O O O Hf O O O O O Hf O O O Hf Hf Hf O O O Hf O O O O O Hf O O O O O O O Hf O O O O Hf O Hf O O Hf Hf O O O Hf O O O O O Hf O Hf Hf Hf Hf O Hf O O O Hf O Hf O O O Sc Sc C O O Sc O O Sc O Sc O O Sc C O O O", "tags": "101000101101001011110110100000111000111111111010111100001000001000010111221122212111221111121222212112122121221211111212211122222221111211122221111111111111111111111", "positions_angstrom": [[8.309, 8.654, 9.974], [10.096, 2.97, 6.004], [10.38, 1.407, 12.031], [10.276, 7.886, 8.128], [8.275, 9.634, 7.484], [0.673, 5.413, 7.246], [8.2, 6.113, 10.389], [6.567, 9.819, 5.339], [1.215, 6.311, 9.669], [0.113, 2.668, 12.937], [7.968, 6.648, 6.353], [5.269, 5.238, 13.246], [10.433, 0.871, 7.549], [6.603, 4.826, 8.345], [5.452, 6.201, 11.983], [10.237, 1.318, 5.994], [5.817, 9.538, 15.825], [0.008, 4.301, 10.71], [2.996, 2.677, 9.481], [1.439, 5.04, 10.648], [8.426, 7.992, 5.498], [1.514, 10.273, 9.782], [4.131, 4.979, 14.453], [3.906, 7.888, 7.903], [1.91, 8.165, 11.54], [9.047, 0.356, 5.37], [1.273, 0.52, 8.38], [5.052, 3.951, 6.524], [8.095, 9.594, 5.871], [8.754, 8.41, 8.436], [1.318, 0.521, 12.252], [3.386, 8.301, 10.961], [2.438, 0.304, 11.068], [2.573, 0.771, 5.84], [4.541, 2.48, 6.975], [5.128, 10.182, 6.004], [3.728, 9.868, 11.331], [8.836, 9.507, 13.248], [8.033, 7.542, 11.159], [6.601, 7.377, 11.917], [7.12, 4.952, 9.889], [4.111, 7.113, 11.827], [9.457, 2.566, 16.414], [2.648, 4.179, 9.933], [1.762, 5.328, 12.191], [2.347, 10.496, 7.276], [3.125, 1.746, 10.803], [4.578, 6.407, 7.754], [9.502, 3.308, 9.978], [9.684, 9.375, 14.627], [5.768, 5.207, 10.738], [7.919, 3.584, 10.306], [7.896, 7.128, 7.922], [5.435, 1.147, 6.686], [3.135, 2.264, 6.178], [9.962, 4.317, 6.967], [3.372, 6.382, 14.572], [4.354, 2.448, 8.581], [2.32, 7.533, 7.665], [6.473, 6.124, 5.996], [8.878, 5.3, 6.243], [1.109, 0.936, 5.159], [3.998, 8.272, 9.459], [0.96, 6.769, 8.14], [9.624, 3.639, 8.413], [4.681, 8.892, 6.89], [5.628, 5.337, 7.147], [1.734, 2.083, 8.677], [3.78, 10.468, 5.08], [8.968, 8.136, 12.365], [9.842, 2.691, 18.081], [9.938, 1.817, 10.496], [5.588, 6.04, 21.876], [6.843, 2.538, 23.458], [6.029, 3.197, 16.64], [5.589, 2.333, 19.796], [8.311, 6.042, 22.063], [5.589, 2.539, 21.876], [5.551, 0.79, 23.833], [2.821, 7.581, 18.123], [5.549, 7.795, 23.832], [1.469, 4.394, 19.572], [3.944, 6.026, 18.354], [6.651, 5.168, 18.38], [0.296, 4.291, 23.824], [9.427, 7.791, 22.351], [0.16, 3.063, 15.549], [9.946, 9.583, 18.332], [6.921, 0.659, 20.082], [0.486, 2.715, 19.805], [3.163, 0.859, 18.042], [6.845, 9.537, 23.458], [8.193, 3.68, 16.442], [3.063, 2.541, 22.072], [5.591, 9.536, 21.874], [9.426, 4.291, 22.35], [0.297, 0.79, 23.825], [6.854, 7.68, 19.528], [8.313, 9.54, 22.064], [7.197, 2.622, 18.577], [4.186, 8.297, 16.636], [4.175, 7.793, 22.362], [2.347, 0.793, 16.336], [7.992, 7.789, 23.881], [2.738, 4.291, 23.884], [4.417, 7.95, 20.159], [5.55, 4.293, 23.833], [1.642, 7.599, 19.831], [7.99, 4.291, 23.876], [1.588, 9.54, 23.458], [9.659, 7.844, 20.253], [0.296, 7.79, 23.825], [4.363, 0.722, 20.135], [9.449, 6.072, 18.336], [5.359, 6.065, 19.651], [0.436, 6.12, 14.387], [8.405, 4.368, 18.411], [0.339, 6.035, 21.868], [4.897, 10.035, 17.808], [1.589, 6.038, 23.456], [6.844, 6.041, 23.457], [1.688, 1.228, 19.377], [4.772, 4.191, 20.284], [6.476, 0.785, 9.849], [9.426, 0.792, 22.352], [3.061, 9.543, 22.072], [2.737, 0.791, 23.887], [3.061, 6.042, 22.07], [0.336, 2.539, 21.87], [7.992, 0.789, 23.879], [4.177, 0.792, 22.363], [9.781, 0.857, 20.246], [8.589, 8.0, 18.49], [0.764, 9.642, 19.751], [5.838, 9.495, 19.716], [4.177, 4.293, 22.361], [2.409, 9.54, 18.548], [0.155, 7.614, 15.566], [5.073, 4.572, 15.725], [0.338, 9.536, 21.87], [8.309, 2.54, 22.064], [1.59, 2.54, 23.456], [2.735, 7.791, 23.885], [0.414, 6.053, 19.782], [8.802, 1.071, 16.466], [3.782, 10.57, 13.943], [1.185, 7.092, 17.188], [1.073, 4.1, 13.979], [8.44, 0.821, 18.695], [4.965, 9.262, 16.72], [6.081, 1.347, 12.064], [7.36, 9.797, 13.87], [8.004, 9.734, 15.927], [9.417, 4.237, 20.23], [7.411, 9.668, 18.042], [2.016, 10.566, 14.522], [9.248, 0.322, 12.422], [2.097, 7.068, 13.257], [4.625, 2.38, 17.961], [8.744, 7.902, 16.467], [5.612, 0.414, 14.088], [6.274, 1.062, 10.943], [3.016, 3.816, 14.22], [1.622, 8.606, 14.655], [6.069, 1.801, 15.366]]}, "run_times": ["melt and quench of 2 cells with the learned potential PET-MAD, 64 runs (165 atoms): 2,082 to 5,912 s each on 4 vCPUs (AMD EPYC, Intel Xeon).", "r²SCAN relaxation, 128 runs (165 atoms): 123 to 1,053 s each on 16 vCPUs (AMD EPYC, Intel Xeon).", "HSE06 single point, 4 runs (165 atoms): 531 to 640 s each on 16 vCPUs (AMD EPYC, Intel Xeon)."]}